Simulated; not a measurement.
{"formula": "Tl3POS3", "space_group": "P6_3", "property": "electric field gradients and quadrupole couplings", "method": {"name": "r²SCAN+rVV10", "program": "dft", "known_error": "In our tests on 74 crystals, 83 quadrupole couplings of various elements lay typically 10% from the measured ones, and within 25% four times in five, though small ones can be far off."}, "notes": ["The gradients are for atoms at rest. Vzz is the tensor's principal value of largest size. A coupling is the size of eQVzz/h, for the isotope's tabulated quadrupole moment Q (Stone, IAEA, INDC(NDS)-0833, 2021).", "Spin–orbit coupling is left out, which can move the gradients at and beside Tl. In our tests it moved some heavy elements' by next to nothing, and Bi's in Bi₂Se₃ by over half.", "We haven't compared a gradient at Tl with measurement, so the known error doesn't cover it.", "The remaining notes are on the crystal's structure and ground state.", "The gap in r²SCAN+rVV10 is typically 20 to 30% too narrow, by our tests.", "With spin–orbit coupling a gap in r²SCAN+rVV10 is usually too narrow, so it needn't be nearer the real one than the gap without."], "structure": {"cell": {"a": 8.904, "c": 6.151}, "sites": [["Tl", "6c", 0.0808, 0.3461, 0], ["P", "2b", "1/3", "2/3", 0.3838], ["O", "2b", "1/3", "2/3", 0.134], ["S", "6c", 0.1109, 0.4553, 0.4956]], "relaxed_in": "r²SCAN+rVV10", "starting_structure": "a calculated one, made by putting other elements into a structure from the Materials Project or the Crystallography Open Database and relaxing it with the learned potential PET-OMat"}, "values": {"sites": {"Tl": {"Vzz_1e21_V_per_m2": -7.78, "asymmetry": 0.74}, "P": {"Vzz_1e21_V_per_m2": -1.64, "asymmetry": 0.0}, "O": {"Vzz_1e21_V_per_m2": 8.16, "asymmetry": 0.0, "Vzz_axis": "along c (towards a neighbouring P)", "isotope": "17O", "quadrupole_coupling_size_MHz": 5.05, "highest_NQR_line_MHz": 1.52}, "S": {"Vzz_1e21_V_per_m2": 15.2, "asymmetry": 0.14, "isotope": "33S", "quadrupole_coupling_size_MHz": 25.5, "highest_NQR_line_MHz": 12.8}}}, "ground_state": {"method": "r²SCAN+rVV10", "program": "dft", "energy_above_hull_meV_per_atom": 38, "magnetic_order": "none"}, "notes_on_the_results": {"notes": ["By Löwdin's projections, O's p orbital along the axis of Vzz holds 1.52 electrons, and the two across it 1.74 each on average. These counts move charge from anions to cations, so they compare only between sites with like neighbours, and to about 0.03 electron. In our tests such counts followed large changes of a gradient, but not always those of about 10%."]}, "run_times": {"this_property": ["r²SCAN+rVV10 single point with electric field gradients (16 atoms, 150 k-points): 18 s on 16 vCPUs (Intel Xeon).", "r²SCAN+rVV10 single point (16 atoms, 150 k-points): 18 s on 16 vCPUs (Intel Xeon).", "Together these used 9.6 vCPU-minutes."]}}